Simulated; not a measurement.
{"formula": "NiPt3", "space_group": "P4/mmm", "property": "barrier to an atom's migration", "of": {"atom": "Pt", "mechanism": "vacancy", "path": "the easiest"}, "method": {"name": "r²SCAN in a supercell, on paths from nudged elastic bands in the learned potential PET-OMat", "program": "The DFT code, with UPET 0.3.1 and ASE 3.30 for the paths", "known_error": "For vacancies in eight pure metals in our tests, plain r²SCAN missed measured barriers by 0.12 eV on average."}, "notes": ["The barrier is the least energy, above the lowest form of one isolated vacancy, at which the hops that were found join into an endless path. The energy to make the vacancy, its binding to other defects, and zero-point motion are left out.", "The supercell has 64 atoms and repeats every 10.8 Å, with the crystal's lattice held. The vacancy is neutral, since the crystal is a metal.", "Each energy has its own size correction, for the strain between the defect and its periodic copies, which the potential finds in a cell of 256 atoms.", "For such a defect a potential can be much farther from DFT than for a simple ion in a salt. PET-OMat takes no spins as input, and learned mostly from parallel ones.", "An element's sites are numbered in the order in which the structure lists them.", "The search follows a limited number of forms and hops, and can miss a lower path.", "Fixed settings of the search for hops, unless a run says otherwise: BFGS relaxes the defect's forms to 0.015 eV/Å or for 150 steps, whichever comes first. Each hop is first relaxed halfway along, in up to 5 of the roomiest ways past the atoms in between. Only hops that may bear on a barrier, and a few more, get a band, by one of those ways. Another way gets one only if its middle lies below that band's top, so a lower way can be missed. A band starts with 5 to 9 images between its ends, and has springs of 1 eV/Å² and the improved tangent. FIRE moves it to 0.3 eV/Å or for 25 steps, and then, with its top image climbing and looser limits for the others, to 0.04 eV/Å or for 80 steps. A band that passes a resting place is split there. A top image that hasn't settled is then moved on its own, by BFGS. A hop is given up if its ends relax to other places, if over 0.12 eV/Å is left on its top image, or if an atom jumps over 2.2 Å between images. In a larger cell BFGS relaxes each form and saddle to 0.01 eV/Å or for 110 steps, with a saddle kept from moving along its unstable mode, or along its band if none is found. It counts as lost there if its fastest atom's distance to one of its 4 nearest neighbours changes by over 0.3 Å. Any band still running 120 minutes into the search is stopped, and so is any relaxation at 180 minutes.", "Fixed settings of the denser bands in PET-OMat: up to 12 hops that still have no saddle, and may decide the easiest path or the barrier that was asked for, get such bands from two starts, and keep the lower. Those have 7 to 35 images between their ends, whatever number the run has set, and springs of 5 eV/Å². FIRE moves them whole for up to 250 steps, and only then do their top images climb, by BFGS. They are given up 220 minutes into the search, and in this potential the search's other two limits on time are 180 minutes longer than usual.", "Fixed settings of DFT's correction of a hop: it takes up to 10 quasi-Newton steps, which start from the potential's force constants and move no atom over 0.2 Å. They end once the next is predicted to change the energy by under 0.02 eV, or 0.06 after the last that is allowed, and that change is added. A saddle whose first forces reach 0.15 eV/Å (rms) is also tested by a step off it, if any step is left.", "The values leave out spin–orbit coupling.", "The remaining notes are on the crystal's structure and ground state.", "r²SCAN can give a metal moments that are too large, or that the real one lacks, and can choose the wrong order."], "structure": {"cell": {"a": 2.744, "c": 7.564}, "sites": [["Ni", "1a", 0, 0, 0], ["Pt", "1b", 0, 0, 0.5], ["Pt", "2h", 0.5, 0.5, 0.2284]], "relaxed_in": "r²SCAN", "starting_structure": "a calculated one from the Alexandria database"}, "values": {"barrier_eV": 1.08, "path_crosses_the_crystal": "in the ab plane", "hops_calculated_in_DFT": [{"between": "Pt1 and Pt1", "length_Å": 2.74, "direction": "along a", "saddle_above_the_lowest_form_eV": 1.08}], "neighbours_of_the_moving_atom": {"at_the_limiting_saddle": "8 Pt at 2.61 to 2.91 Å", "nearest_other_atom_there": "Pt at 3.64 Å", "nearest_Pt_there_had_they_not_moved": "2.47 to 3.07 Å", "nearest_Pt_when_it_is_on_its_lattice_site": "12 at 2.74 to 2.83 Å"}, "size_correction_in_the_barrier_eV": 0.07, "by_the_learned_potential_alone": {"barrier_eV": 1.0, "energies_along_the_limiting_hop_without_size_correction_eV": [0.0, 0.34, 0.81, 0.93, 0.8, 0.33, 0.0], "limiting_hop_bows_by_Å": 0.0}}, "ground_state": {"method": "r²SCAN", "program": "dft", "energy_above_hull_meV_per_atom": 3, "magnetic_order": "ferromagnetic"}, "notes_on_the_results": {"notes": ["The potential's own figures, the neighbours at the saddle and the size corrections come from structures that the learned potential PET-OMat relaxed and DFT didn't. The potential was trained on PBE.", "As the potential relaxes it, without DFT, the vacancy is lowest at Pt1. It is 0.41 eV higher at Pt2.", "For the saddle, DFT's energy is that of a structure which the potential relaxed and DFT didn't, since DFT's forces on it were already small. Only hops between Pt's own sites were tried, though in an alloy a path through another element's may be lower.", "The supercell's net moment is 32.0 μB with the vacancy at rest, and 31.9 at the saddle, where the moving Pt has 0.2. Each was started from one pattern of spins, and other states of the spins or orbitals, which weren't searched, could shift the barrier.", "On the potential's vacancy and saddle, r²SCAN found forces of 0.08 eV/Å (rms). Relaxing the vacancy in r²SCAN moved atoms by up to 0.03 Å. That took 1 step for the vacancy.", "Of 8 candidate hops, the potential has a finished band for 5. The search dropped 3 of the 8 beforehand, for lying over about 5 eV halfway or for sliding to another resting place. With no correction for the cell's size, it has the limiting hop's top at 0.93 eV. The lowest hops that this calculation left to the potential are one from Pt2 to Pt2, of 2.74 Å along a, with its top at 1.62 eV; one from Pt1 to Pt2, of 2.83 Å along ⟨221⟩, at 1.66 eV; one from Pt2 to Pt2, of 3.45 Å along c, at 3.10 eV.", "No barrier is given for all three directions, since the lowest path that was found between Pt's own sites needs a hop of 3.45 Å, while Ni's lie 2.60 Å from them, so that a cycle of jumps through those, which isn't tried, may be lower.", "In the supercell the potential has 0.93 eV for the saddle that limits its own easiest path, and on the same structures, with no atom moved, a second potential, MACE-MPA-0, has 1.04 eV."]}, "run_times": {"this_property": ["The learned potential PET-OMat, relaxations and nudged elastic bands for a vacancy's hops, then single points of the smaller cell in MACE-MPA-0 (63 atoms, at least 5 paths, minima and saddles relaxed again with 255 atoms): 5.2 min on 16 vCPUs (AMD EPYC).", "The learned potential PET-OMat, finite-difference Hessian to precondition DFT's steps, 2 runs (63 atoms): 25 to 44 s each on 4 vCPUs.", "r²SCAN single point, 2 runs (63 atoms, 75 k-points, spin-polarised): 1.9 to 2.8 min each on 16 vCPUs (AMD EPYC).", "r²SCAN single point (63 atoms, 75 k-points, spin-polarised): 1.8 min on 16 vCPUs (AMD EPYC).", "Together these used 3.2 vCPU-hours."]}}